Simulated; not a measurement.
{"material": "amorphous SiO₂/largely crystalline HfO₂ with an oxide layer of 50% Pm and 50% Zr, at 3.6×10¹⁴ cations/cm²", "family": "thinner and thicker dipole layers between amorphous silica and largely crystalline hafnia", "design": {"dopant": "Pm", "codopant": "Zr", "share": 50, "cations": 4}, "added_cations_1e14_per_cm2": {"Pm": 1.81, "Zr": 1.81}, "method": "Learned potentials made this structure. NEP89 quenched the two films, and PET-MAD relaxed them, and then, with every mass set to 25 u, melted the middle of the stack at 5000 K, held it at 3200 K for 4.5 ps, cooled it to 1400 K in 9 ps and then to 100 K, and relaxed it. r²SCAN in our DFT code at 500 eV (PAW, Γ point, dipole correction) then relaxed it for up to 12 steps, towards 0.12 eV/Å. Atoms tagged 0 stayed where the potentials put them, and those tagged 2 moved as one body. The undoped stacks' and crystalline oxides' values were calculated beforehand in our DFT code, with the same PAW files. A threshold shift is the vacuum step of a blank, which is the same stack with a layer of HfO₂, less this stack's. The learned potential is poor for open 4f shells, so it melted La in place of Pm, and only the DFT relaxation tells the two apart. There Pm is trivalent, with its 4f electrons held in the core, so their levels are left out of the gap. The blank's layer has as many cations as this one. What HSE06 adds to the blank is taken from a blank with eight. No cell was tested for whether bonds still join the silica to the hafnia.", "check_against_measurements": "At this dose the method failed its check. With La, Al and Y, mean shifts from the blank were 0.165 V off, where predicting no shift gives 0.166, though the three came out in the measured order. From the stack with no layer, which wasn't the check's zero, they were 0.05 V off. The measured values were interpolated or scaled from other doses, and the other elements and quantities are unchecked at this one. No measured shift was compared for Pm. No measured shift was compared for Zr.", "limits": "There is no silicon channel, gate metal or fixed charge, and the layer was put at the interface by hand. The potentials have no explicit long-range electrostatics. PET-MAD's energies favour large dipoles more than r²SCAN's do, so it probably exaggerates differences between layers. The slab's free faces can set its gap. The melt's height is fixed by an assumed volume for each oxide, which the added thickness mostly repeats.", "note": "This is one small glass. Its step scatters from glass to glass by 0.6 to 1.2 V, depending on the layer, so only the mean of many is a prediction. A state's shares are as our DFT code divides it among the atoms, and another division would give other shares.", "caution": "Some of these results are doubtful; see the notes after them.", "zero_of_the_shifts": "The blank only adds HfO₂ to HfO₂, which should shift nothing, yet its vacuum step lies 0.21 ± 0.05 V from that of the stack with no layer, for an unknown cause. So the zero of these shifts is unsure by about that much, and those from the blank were mostly more negative than the measured ones.", "threshold_shift_of_all_cells_V": {"mean": -0.258, "standard_error": 0.069, "cells": 127, "mean_from_the_stack_with_no_layer": -0.045}, "r2SCAN": {"vacuum_step_hafnia_less_silica_eV": -1.235, "slab_gap_eV": 4.275, "highest_filled_state_shares": {"O": 0.94, "Si": 0.0, "Hf": 0.03, "Pm": 0.02, "Zr": 0.0}, "lowest_empty_state_shares": {"O": 0.47, "Si": 0.02, "Hf": 0.11, "Pm": 0.13, "Zr": 0.27}, "threshold_shift_V": -0.108, "largest_force_left_eV_per_angstrom": 0.105, "dopants": {"Pm": {"effective_coordination_number": 5.69, "oxygen_bond_angstrom": 2.336, "share_of_its_oxygens_on_Si": 0.15, "share_of_its_oxygens_on_Hf": 1.0}, "Zr": {"effective_coordination_number": 4.43, "oxygen_bond_angstrom": 2.011, "share_of_its_oxygens_on_Si": 0.44, "share_of_its_oxygens_on_Hf": 0.67}}, "Si_O_Si_bridges": 42, "oxygens_on_one_Si": 12, "O_O_bonds": 0}, "structure_from_the_learned_potentials": {"cell_angstrom": [10.5, 10.5, 28.0], "elements": "O O O O O Si Si O Si Si Si O Si Si O O O Si O Si Si O O Si Si Si O O O O O Si O O O O O O O O Si O O O Si O O O O O O O O Si O O O Si Si O Si Si Si O Si O Si O O O O O Hf O O O Hf O Hf O O O O O O O Hf O O O Hf Hf O O O O Hf O O O O O O Hf Hf O Hf O Hf O O Hf O O Hf Hf O O Hf O Hf O Hf O Hf O Hf O O Hf O Hf O O Hf O O O O O O O Hf Hf Pm O Zr O O O O Zr Pm O O", "tags": "10101100000011110010110100110001001100111010000101011100101101001011011021122222121211221221222121211111111222211122211221121112221212122121121111111111111", "positions_angstrom": [[9.546, 7.502, 10.232], [6.463, 9.793, 5.295], [0.348, 5.651, 15.231], [7.145, 3.904, 5.676], [6.16, 3.468, 12.948], [9.377, 0.816, 9.075], [5.062, 9.721, 6.133], [4.737, 3.018, 6.219], [2.286, 0.317, 6.213], [1.471, 7.931, 7.482], [6.609, 5.971, 8.568], [3.157, 4.156, 7.949], [2.404, 5.396, 11.998], [0.493, 4.439, 14.178], [1.278, 8.146, 9.065], [3.576, 4.418, 12.608], [5.326, 6.929, 8.194], [5.747, 4.28, 6.411], [2.812, 6.918, 12.265], [3.699, 2.698, 7.409], [0.226, 8.628, 10.19], [5.593, 6.007, 12.355], [3.79, 0.089, 5.577], [5.148, 4.477, 12.134], [8.681, 3.822, 6.244], [6.807, 9.943, 8.562], [10.028, 10.062, 9.862], [3.8, 9.208, 11.394], [4.597, 8.189, 6.023], [6.177, 4.528, 7.962], [0.676, 4.201, 8.588], [4.249, 2.438, 10.154], [8.748, 3.639, 7.864], [8.982, 10.395, 5.356], [1.038, 4.964, 12.735], [7.092, 6.155, 10.097], [1.889, 9.407, 6.924], [8.011, 6.479, 7.848], [9.752, 2.233, 9.792], [7.746, 0.694, 9.05], [2.156, 4.135, 9.264], [4.516, 2.015, 8.628], [5.065, 3.772, 10.643], [9.978, 0.842, 7.572], [9.97, 1.032, 5.956], [5.452, 10.163, 7.672], [8.366, 7.775, 5.533], [2.635, 2.799, 10.133], [2.732, 6.909, 7.23], [1.118, 8.799, 11.531], [0.962, 0.732, 5.349], [6.791, 5.829, 19.271], [4.783, 1.189, 11.073], [2.566, 8.513, 12.231], [9.45, 2.54, 5.597], [2.49, 1.681, 7.086], [8.457, 6.473, 12.293], [7.912, 9.303, 5.874], [5.18, 10.044, 11.208], [6.107, 9.462, 9.981], [9.066, 6.73, 6.588], [8.63, 6.243, 10.705], [4.341, 6.862, 6.884], [4.889, 5.607, 5.979], [5.54, 5.833, 18.228], [9.337, 5.275, 5.906], [9.718, 3.731, 9.154], [6.045, 10.135, 12.564], [0.046, 7.358, 6.918], [2.272, 5.308, 10.369], [9.278, 4.813, 10.274], [7.828, 9.237, 7.508], [9.545, 9.34, 21.165], [1.594, 6.105, 18.585], [4.056, 2.408, 19.105], [0.158, 0.591, 20.885], [6.877, 7.59, 22.256], [5.726, 2.34, 22.695], [4.286, 2.339, 21.176], [2.917, 9.332, 22.638], [9.2, 5.783, 18.837], [0.473, 5.841, 22.701], [1.473, 3.217, 14.721], [5.726, 5.844, 22.695], [8.748, 7.391, 16.858], [8.455, 3.729, 16.613], [6.878, 4.091, 22.261], [2.916, 5.835, 22.649], [5.872, 7.219, 17.481], [0.159, 4.089, 20.888], [9.543, 2.341, 21.168], [2.422, 7.982, 18.472], [2.88, 0.589, 20.69], [5.406, 4.089, 20.879], [2.917, 2.331, 22.654], [7.09, 5.524, 14.738], [9.544, 5.841, 21.164], [1.534, 2.147, 18.518], [0.474, 2.338, 22.705], [9.524, 3.729, 14.008], [6.8, 2.071, 18.314], [9.064, 9.239, 19.126], [1.47, 9.673, 18.689], [5.115, 2.631, 17.371], [0.019, 6.114, 17.182], [3.173, 8.331, 16.577], [1.524, 9.153, 15.468], [5.407, 7.587, 20.87], [4.289, 5.837, 21.175], [2.883, 7.577, 20.689], [8.165, 2.344, 22.633], [7.772, 7.628, 18.599], [7.066, 9.485, 17.671], [4.096, 5.713, 18.924], [1.626, 7.586, 22.274], [1.624, 4.086, 22.281], [8.134, 4.09, 20.676], [3.311, 3.599, 16.867], [7.72, 3.616, 14.737], [8.133, 0.595, 20.676], [6.874, 0.591, 22.258], [9.215, 2.362, 18.98], [2.794, 0.612, 18.627], [8.165, 9.341, 22.626], [2.316, 4.08, 18.547], [0.599, 4.204, 17.494], [8.16, 0.521, 18.583], [2.881, 4.078, 20.697], [0.475, 9.338, 22.702], [4.29, 9.337, 21.167], [1.726, 0.616, 15.886], [1.626, 0.587, 22.276], [7.017, 8.572, 14.78], [0.162, 7.591, 20.88], [7.92, 4.011, 18.549], [5.726, 9.34, 22.688], [8.166, 5.844, 22.628], [4.061, 9.329, 18.986], [8.136, 7.588, 20.673], [7.452, 1.621, 14.474], [6.016, 4.472, 17.458], [5.404, 0.591, 20.874], [3.07, 2.081, 15.276], [8.616, 9.127, 15.86], [5.15, 9.245, 16.419], [0.823, 7.924, 16.961], [6.965, 6.915, 13.484], [4.05, 0.874, 16.938], [9.08, 0.379, 16.802], [2.525, 8.962, 13.778], [3.832, 1.086, 13.805], [5.757, 1.488, 13.462], [10.479, 2.225, 16.66], [5.206, 2.578, 15.338], [10.17, 9.117, 14.743]]}, "structure_after_r2SCAN": {"cell_angstrom": [10.5, 10.5, 28.0], "elements": "O O O O O Si Si O Si Si Si O Si Si O O O Si O Si Si O O Si Si Si O O O O O Si O O O O O O O O Si O O O Si O O O O O O O O Si O O O Si Si O Si Si Si O Si O Si O O O O O Hf O O O Hf O Hf O O O O O O O Hf O O O Hf Hf O O O O Hf O O O O O O Hf Hf O Hf O Hf O O Hf O O Hf Hf O O Hf O Hf O Hf O Hf O Hf O O Hf O Hf O O Hf O O O O O O O Hf Hf Pm O Zr O O O O Zr Pm O O", "tags": "10101100000011110010110100110001001100111010000101011100101101001011011021122222121211221221222121211111111222211122211221121112221212122121121111111111111", "positions_angstrom": [[9.488, 7.482, 10.216], [6.463, 9.793, 5.295], [0.127, 5.325, 15.116], [7.145, 3.904, 5.676], [6.027, 3.286, 12.967], [9.374, 0.807, 9.077], [5.062, 9.721, 6.133], [4.737, 3.018, 6.219], [2.286, 0.317, 6.213], [1.471, 7.931, 7.482], [6.609, 5.971, 8.568], [3.157, 4.156, 7.949], [2.314, 5.237, 12.028], [0.304, 4.122, 14.064], [1.252, 8.136, 9.061], [3.488, 4.28, 12.658], [5.326, 6.929, 8.194], [5.747, 4.28, 6.411], [2.644, 6.768, 12.349], [3.699, 2.698, 7.409], [0.176, 8.592, 10.176], [5.516, 5.841, 12.318], [3.79, 0.089, 5.577], [5.046, 4.316, 12.16], [8.681, 3.822, 6.244], [6.807, 9.943, 8.562], [10.011, 10.04, 9.851], [3.708, 8.985, 11.304], [4.597, 8.189, 6.023], [6.177, 4.528, 7.962], [0.676, 4.201, 8.588], [4.165, 2.316, 10.152], [8.748, 3.639, 7.864], [8.982, 10.395, 5.356], [0.948, 4.688, 12.674], [7.071, 6.131, 10.098], [1.889, 9.407, 6.924], [8.011, 6.479, 7.848], [9.756, 2.222, 9.787], [7.739, 0.688, 9.064], [2.149, 4.085, 9.256], [4.516, 2.015, 8.628], [4.979, 3.626, 10.675], [9.978, 0.842, 7.572], [9.97, 1.032, 5.956], [5.452, 10.163, 7.672], [8.366, 7.775, 5.533], [2.563, 2.7, 10.079], [2.732, 6.909, 7.23], [1.041, 8.71, 11.534], [0.962, 0.732, 5.349], [6.58, 5.451, 19.138], [4.656, 1.008, 11.004], [2.479, 8.372, 12.218], [9.45, 2.54, 5.597], [2.49, 1.681, 7.086], [8.426, 6.396, 12.299], [7.912, 9.303, 5.874], [5.068, 9.866, 11.146], [6.089, 9.392, 9.947], [9.066, 6.73, 6.588], [8.604, 6.211, 10.71], [4.341, 6.862, 6.884], [4.889, 5.607, 5.979], [5.347, 5.458, 18.081], [9.337, 5.275, 5.906], [9.719, 3.72, 9.152], [5.865, 9.934, 12.54], [0.046, 7.358, 6.918], [2.283, 5.218, 10.394], [9.267, 4.794, 10.267], [7.828, 9.237, 7.508], [9.317, 8.971, 21.028], [1.393, 5.752, 18.471], [3.846, 2.026, 18.966], [-0.07, 0.222, 20.748], [6.648, 7.221, 22.119], [5.497, 1.971, 22.558], [4.058, 1.969, 21.038], [2.689, 8.963, 22.5], [8.987, 5.443, 18.707], [0.245, 5.472, 22.564], [1.191, 2.872, 14.684], [5.498, 5.475, 22.558], [8.56, 7.073, 16.73], [8.355, 3.379, 16.496], [6.649, 3.722, 22.124], [2.688, 5.466, 22.512], [5.666, 6.862, 17.359], [-0.07, 3.72, 20.751], [9.314, 1.972, 21.03], [2.222, 7.614, 18.336], [2.652, 0.22, 20.553], [5.178, 3.719, 20.742], [2.689, 1.962, 22.517], [7.017, 5.271, 14.682], [9.316, 5.472, 21.027], [1.332, 1.788, 18.4], [0.245, 1.969, 22.568], [9.347, 3.452, 13.76], [6.6, 1.743, 18.204], [8.855, 8.878, 18.991], [1.271, 9.306, 18.578], [4.908, 2.256, 17.247], [-0.187, 5.769, 17.065], [2.979, 7.972, 16.448], [1.342, 8.847, 15.399], [5.179, 7.218, 20.732], [4.06, 5.468, 21.037], [2.655, 7.207, 20.552], [7.936, 1.975, 22.496], [7.575, 7.266, 18.47], [6.862, 9.151, 17.574], [3.901, 5.325, 18.773], [1.397, 7.217, 22.137], [1.396, 3.716, 22.144], [7.905, 3.721, 20.539], [3.117, 3.237, 16.743], [7.619, 3.339, 14.614], [7.905, 0.226, 20.539], [6.646, 0.222, 22.121], [9.027, 2.003, 18.843], [2.591, 0.24, 18.475], [7.936, 8.972, 22.488], [2.121, 3.738, 18.418], [0.416, 3.873, 17.383], [7.946, 0.18, 18.46], [2.653, 3.709, 20.56], [0.246, 8.969, 22.565], [4.062, 8.968, 21.03], [1.5, 0.302, 15.869], [1.398, 0.217, 22.139], [6.774, 8.34, 14.77], [-0.067, 7.222, 20.743], [7.718, 3.646, 18.408], [5.498, 8.971, 22.551], [7.937, 5.475, 22.491], [3.867, 8.966, 18.84], [7.907, 7.219, 20.536], [7.258, 1.38, 14.39], [5.828, 4.104, 17.294], [5.176, 0.221, 20.736], [2.823, 1.748, 15.152], [8.441, 8.844, 15.786], [4.961, 8.864, 16.392], [0.633, 7.574, 16.854], [6.882, 6.696, 13.476], [3.901, 0.458, 16.796], [8.904, 0.085, 16.704], [2.449, 8.854, 13.753], [3.541, 0.976, 13.553], [5.538, 1.282, 13.397], [10.325, 1.883, 16.66], [4.958, 2.194, 15.233], [9.989, 8.764, 14.661]]}, "notes_on_the_results": {"known_limit": "Where our DFT code holds a lanthanide's 4f shell in the core, it uses pslibrary's PAW files with an added f projector. That projector was set by agreement with VASP, so a repeat in VASP isn't wholly independent. "}, "run_times": ["melt and quench of 2 cells with the learned potential PET-MAD, 64 runs (155 atoms): 2,363 to 4,359 s each on 4 vCPUs (AMD EPYC, Intel Xeon).", "r²SCAN relaxation in our DFT code, 127 runs (155 atoms): 109 to 729 s each on 16 vCPUs (AMD EPYC, Intel Xeon).", "HSE06 single point in our DFT code, 4 runs (155 atoms): 402 to 594 s each on 16 vCPUs (AMD EPYC)."]}